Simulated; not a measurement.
{"material": "Ir(001) on SnO₂-ended BaSnO₃(001) (cubic perovskite structure)", "family": "metal films on oxides and halides", "design": {"metal": "Ir(001)", "substrate": "BaSnO3(001):SnO2"}, "interface": "Ir(001) on SnO₂-ended BaSnO₃(001) (cubic perovskite structure)", "metal_structure": "fcc", "model": "A clean film on a clean face, at 0 K. It is strained to a common cell with at least six of its atoms to a layer, and never to a smaller one or a multiple of that, even where the two lattices match, so it usually meets the face at many different sites. The work of adhesion is the work to part them, or twice the metal's surface energy if that is less. The contact angle follows from it by the Young–Dupré equation.", "method": "r²SCAN+rVV10 with PAW at 450 eV, in the DFT code. The learned potential PET-MAD searched for the face's reconstruction and the film's placing, and DFT relaxed the lowest that it found, with the ceramic's lower half held and the film's outer layers rigid. There is no dipole correction. Each material's crystal and surface energy, and an insulator's band edges, were calculated once beforehand, and aren't among this design's timed runs.", "check_against_measurements": {"summary": "The work of adhesion was compared with published wetting, mostly read at second hand (Harding 1970, Ogino 1973, Li 1992, Gladkikh 2015, and others). Nearly all is of liquid drops, whose works were divided by 0.78, the median ratio of the liquids' measured tensions to the calculated surface energies. On 46 pairs, changes were 0.73 J/m² off, against 0.84 for predicting none, but changes of substrate alone were no better than predicting none, and Fe, Co and Ni on silica came out about 1 J/m² too low. So the least change is supported only for a change of metal. A single contact angle, fitted to all pairs, does better, at 0.60. Pairs that reacted in the laboratory were left out, though some are allowed here, such as Ti on MgO. The angle was not scored, and the height and the barrier are unchecked. Three pairs that were found later, on Y₂O₃ and BaTiO₃, were missed by 0.4 to 0.6 J/m², and leave those figures nearly as they are. Only 16 of the listed crystals were compared, so the rest are unchecked, as are films of Sb, Bi and compounds.", "properties": {"work of adhesion": {"bar": "missed, with an error in a change of 0.73 J/m² where at most 0.45 was allowed, and 73% of signs right where 80% were needed", "least_change_taken_as_resolved": "0.8 J/m²"}}, "failed": {"a work of adhesion's change between two substrates": "an error in a change of 0.68 J/m², against a bar of 0.45 and 0.60 for predicting no change"}}, "warnings": ["A barrier below about 1 eV may be no barrier at all, since r²SCAN's Fermi level stops near its own conduction edge, which lies up to 0.8 eV below HSE06's."], "caution": "Some of these results are doubtful; see the notes after them.", "work_of_adhesion_J_per_m2": 2.33, "work_to_part_J_per_m2": 2.33, "work_to_part_before_sides_relax_J_per_m2": 3.34, "work_to_part_by_PET_MAD_J_per_m2": 1.63, "given_back_as_sides_relax_J_per_m2": {"film": 0.09, "ceramic": 0.93}, "contact_angle_degrees": 110, "metal_surface_energy_J_per_m2": 3.55, "ceramic_surface_energy_mean_of_both_faces_J_per_m2": 1.4, "first_layer_above_highest_ceramic_atom_angstrom": 2.08, "first_layer_to_nearest_ceramic_atom": {"Ir–Ba": {"least_angstrom": 4.51, "mean_angstrom": 4.84, "film_atoms": 9, "film_atoms_near_the_least": 5, "near_means_within_angstrom": 0.35}, "Ir–O": {"least_angstrom": 2.08, "mean_angstrom": 2.77, "film_atoms": 9, "film_atoms_near_the_least": 4, "near_means_within_angstrom": 0.35}, "Ir–Sn": {"least_angstrom": 2.64, "mean_angstrom": 3.06, "film_atoms": 9, "film_atoms_near_the_least": 4, "near_means_within_angstrom": 0.35}}, "in_the_top_angstrom_of_a_cell_of_the_bare_face": "2 O and 1 Sn", "area_angstrom2": 67.8, "film_principal_strains": [0.0126, 0.0126], "angle_as_laid_between_film_shortest_in_plane_bond_and_face_shortest_repeat_degrees": 0.0, "k_mesh": [3, 3, 1], "electron_barrier_with_HSE06_edges_eV": 0.74, "ceramic_HSE06_gap_on_its_mesh_eV": 2.64, "barrier_range_over_the_middle_atoms_eV": 0.56, "barrier_definition": "The bulk's HSE06 conduction edge, lined up on the electrostatic potential at the slab's middle atoms, less the slab's r²SCAN+rVV10 Fermi level. The range is the span of those atoms' line-ups. That span is between single sites of a thin, relaxed slab, and isn't the mean's error. In 173 test designs the innermost atoms alone moved the mean by at most about 0.25 eV.", "bulk_HSE06_and_r2SCAN_edges_seconds_on_16_CPUs": 5, "structure_relaxed_by_PET_MAD": {"cell_angstrom": [[8.237, 0.0, 0.0], [0.0, 8.237, 0.0], [0.0, 0.0, 25.326]], "elements": ["Ba", "Ba", "Ba", "Ba", "O", "O", "O", "O", "Sn", "Sn", "Sn", "Sn", "O", "O", "O", "O", "O", "O", "O", "O", "Ba", "Ba", "Ba", "Ba", "O", "O", "O", "O", "Sn", "Sn", "Sn", "Sn", "O", "O", "O", "O", "O", "O", "O", "O", "Ir", "Ir", "Ir", "Ir", "Ir", "Ir", "Ir", "Ir", "Ir", "Ir", "Ir", "Ir", "Ir", "Ir", "Ir", "Ir", "Ir", "Ir", "Ir", "Ir", "Ir", "Ir", "Ir", "Ir", "Ir", "Ir", "Ir", "Ir", "Ir", "Ir", "Ir", "Ir", "Ir", "Ir", "Ir", "Ir"], "positions_angstrom": [[0.0, 8.236, 5.596], [0.0, 4.118, 5.596], [4.118, 8.236, 5.596], [4.118, 4.118, 5.596], [2.059, 2.06, 5.5], [2.059, 6.178, 5.5], [6.178, 2.06, 5.5], [6.178, 6.178, 5.5], [2.059, 2.059, 7.538], [2.059, 6.177, 7.538], [6.177, 2.059, 7.538], [6.177, 6.177, 7.538], [0.0, 2.059, 7.538], [0.0, 6.177, 7.538], [4.118, 2.059, 7.538], [4.118, 6.177, 7.538], [2.059, 0.0, 7.538], [2.059, 4.118, 7.538], [6.177, 0.0, 7.538], [6.177, 4.118, 7.538], [-0.002, 0.001, 9.523], [-0.002, 4.118, 9.565], [4.117, -0.001, 9.563], [4.117, 4.119, 9.625], [2.228, 2.231, 9.67], [2.228, 6.008, 9.67], [6.009, 2.231, 9.671], [6.007, 6.009, 9.671], [1.953, 1.954, 11.694], [1.953, 6.285, 11.693], [6.285, 1.954, 11.694], [6.284, 6.286, 11.694], [0.0, 2.091, 11.209], [0.0, 6.151, 11.208], [4.118, 1.976, 12.085], [4.119, 6.261, 12.081], [2.089, 0.001, 11.207], [1.974, 4.119, 12.081], [6.145, 0.002, 11.208], [6.267, 4.12, 12.08], [9.609, 9.602, 14.219], [9.609, 6.856, 14.223], [9.641, 12.349, 14.078], [6.861, 9.601, 14.218], [6.862, 6.855, 14.222], [6.835, 12.348, 14.077], [12.356, 9.631, 14.078], [12.356, 6.826, 14.077], [12.355, 12.346, 14.21], [10.983, 10.98, 16.015], [11.028, 8.232, 15.963], [10.984, 5.482, 16.017], [8.234, 11.02, 15.963], [8.233, 8.23, 16.049], [8.235, 5.435, 15.964], [5.487, 10.98, 16.016], [5.441, 8.231, 15.964], [5.486, 5.482, 16.017], [9.607, 9.604, 17.909], [9.607, 6.858, 17.909], [9.607, 12.349, 17.909], [6.861, 9.604, 17.909], [6.861, 6.858, 17.909], [6.861, 12.349, 17.909], [12.352, 9.604, 17.909], [12.352, 6.858, 17.909], [12.352, 12.349, 17.909], [10.98, 10.976, 19.826], [10.98, 8.231, 19.826], [10.98, 5.485, 19.826], [8.234, 10.976, 19.826], [8.234, 8.231, 19.826], [8.234, 5.485, 19.826], [5.489, 10.976, 19.826], [5.489, 8.231, 19.826], [5.489, 5.485, 19.826]]}, "structure_relaxed_by_DFT": {"cell_angstrom": [[8.237, 0.0, 0.0], [0.0, 8.237, 0.0], [0.0, 0.0, 25.326]], "elements": ["Ba", "Ba", "Ba", "Ba", "O", "O", "O", "O", "Sn", "Sn", "Sn", "Sn", "O", "O", "O", "O", "O", "O", "O", "O", "Ba", "Ba", "Ba", "Ba", "O", "O", "O", "O", "Sn", "Sn", "Sn", "Sn", "O", "O", "O", "O", "O", "O", "O", "O", "Ir", "Ir", "Ir", "Ir", "Ir", "Ir", "Ir", "Ir", "Ir", "Ir", "Ir", "Ir", "Ir", "Ir", "Ir", "Ir", "Ir", "Ir", "Ir", "Ir", "Ir", "Ir", "Ir", "Ir", "Ir", "Ir", "Ir", "Ir", "Ir", "Ir", "Ir", "Ir", "Ir", "Ir", "Ir", "Ir"], "positions_angstrom": [[0.0, 8.236, 5.596], [0.0, 4.118, 5.596], [4.118, 8.236, 5.596], [4.118, 4.118, 5.596], [2.059, 2.06, 5.5], [2.059, 6.178, 5.5], [6.178, 2.06, 5.5], [6.178, 6.178, 5.5], [2.059, 2.059, 7.538], [2.059, 6.177, 7.538], [6.177, 2.059, 7.538], [6.177, 6.177, 7.538], [0.0, 2.059, 7.538], [0.0, 6.177, 7.538], [4.118, 2.059, 7.538], [4.118, 6.177, 7.538], [2.059, 0.0, 7.538], [2.059, 4.118, 7.538], [6.177, 0.0, 7.538], [6.177, 4.118, 7.538], [-0.001, -0.002, 9.498], [-0.0, 4.117, 9.562], [4.117, -0.001, 9.562], [4.118, 4.118, 9.645], [2.229, 2.228, 9.636], [2.228, 6.006, 9.635], [6.006, 2.228, 9.635], [6.007, 6.006, 9.635], [1.948, 1.947, 11.665], [1.948, 6.285, 11.665], [6.286, 1.947, 11.665], [6.286, 6.286, 11.664], [-0.001, 2.079, 11.168], [-0.001, 6.153, 11.169], [4.116, 1.98, 12.036], [4.116, 6.252, 12.032], [2.08, -0.002, 11.169], [1.98, 4.115, 12.035], [6.154, -0.002, 11.168], [6.252, 4.115, 12.033], [9.617, 9.614, 14.184], [9.616, 6.842, 14.186], [9.632, 12.347, 14.033], [6.845, 9.613, 14.185], [6.846, 6.842, 14.186], [6.829, 12.347, 14.032], [12.35, 9.63, 14.033], [12.35, 6.827, 14.032], [12.349, 12.347, 14.157], [10.984, 10.98, 15.949], [11.022, 8.228, 15.899], [10.984, 5.476, 15.949], [8.232, 11.018, 15.898], [8.232, 8.228, 15.943], [8.232, 5.438, 15.899], [5.48, 10.98, 15.949], [5.442, 8.228, 15.899], [5.48, 5.476, 15.949], [9.605, 9.601, 17.84], [9.605, 6.856, 17.84], [9.605, 12.347, 17.84], [6.859, 9.601, 17.84], [6.859, 6.856, 17.84], [6.859, 12.347, 17.84], [12.35, 9.601, 17.84], [12.35, 6.856, 17.84], [12.35, 12.347, 17.84], [10.978, 10.974, 19.758], [10.978, 8.228, 19.758], [10.978, 5.483, 19.758], [8.232, 10.974, 19.758], [8.232, 8.228, 19.758], [8.232, 5.483, 19.758], [5.486, 10.974, 19.758], [5.486, 8.228, 19.758], [5.486, 5.483, 19.758]]}, "notes_on_the_results": {"warnings": ["The ceramic's top, from which the height is taken, is at its highest O, and 0.38 Å above the bare face's. Of the atoms in its outer 1 Å, 4 of 8 O have risen by 0.38 Å and 4 of 8 O have sunk by 0.48 to 0.49 Å. The rest have kept their heights within 0.1 Å."]}, "run_times": ["search of a film's placings with PET-MAD (76 atoms): 46 s on 16 vCPUs (AMD EPYC).", "r²SCAN+rVV10 relaxation of a slab, 5 runs (36 to 76 atoms): 84 to 461 s each on 16 vCPUs (Intel Xeon).", "r²SCAN+rVV10 levels of a slab (76 atoms): 106 s on 16 vCPUs (Intel Xeon)."]}